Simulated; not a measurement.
{"formula": "RbH2PO4", "space_group": "I-42d", "property": "infrared spectrum", "method": {"name": "r²SCAN, from the harmonic vibrations at Γ and the Born charges", "program": "dft", "known_error": "In our tests of r²SCAN on 200 measured infrared and Raman lines of 41 crystals, half of the frequencies were within 1.6% and nine in ten within 7%, soft ones worst, but no intensity was compared with a measurement."}, "notes": ["By symmetry, the optical modes are 4A1 + 6B1, seen in Raman spectra alone; 6B2 + 12E, seen in both Raman and infrared spectra; and 5A2, seen in neither.", "Only a few kinds of bond are examined in naming a mode's motion, so it may also stretch others.", "The lines are at their harmonic, transverse frequencies, and a negative one is imaginary. Stability away from Γ wasn't calculated. Intensities are areas, averaged over directions and for a mole of the formula as it's written. A relative one has the largest as 100, and is null where symmetry forbids the line. Brackets give the direction of the field that is absorbed. Only the main shares of the kinetic energy are given.", "The remaining notes are on the crystal's structure and ground state.", "A real form can lie above another if it is made at high pressure or temperature. DFT can also misrank two forms, as r²SCAN puts rutile above anatase, and hcp Co above bcc.", "The gap in r²SCAN is typically 20 to 30% too narrow, by our tests."], "caution": "Some of these results are doubtful; see the notes after them.", "structure": {"cell": {"a": 7.565, "c": 7.265}, "sites": [["Rb", "4a", 0, 0, 0], ["H", "8d", 0.3639, 0.25, 0.125], ["P", "4b", 0, 0, 0.5], ["O", "16e", 0.0916, 0.6406, 0.8711]], "relaxed_in": "r²SCAN", "starting_structure": "a calculated one from the Materials Project"}, "values": {"infrared_active_lines": 18, "strongest_line_cm-1": null, "as_calculated_for_the_unstable_structure": {"strongest_line_cm-1": null, "its_intensity_km_per_mol": null, "total_intensity_km_per_mol": 18075, "highest_polar_longitudinal_frequency_cm-1": 1385, "lines": [{"frequency_cm-1": -761, "symmetry": "B2 (∥ c)", "relative_intensity": 10, "raman_active": true, "kinetic_energy": "H 71%, P 20%", "motion": "stretches O–H antisymmetrically"}, {"frequency_cm-1": -745, "symmetry": "E (⊥ c)", "relative_intensity": 100, "raman_active": true, "kinetic_energy": "H 71%, P 18%", "motion": "stretches O–H antisymmetrically"}, {"frequency_cm-1": 81, "symmetry": "E (⊥ c)", "relative_intensity": 0, "raman_active": true, "kinetic_energy": "Rb 92%"}, {"frequency_cm-1": 84, "symmetry": "B1", "relative_intensity": null, "raman_active": true, "kinetic_energy": "Rb 85%"}, {"frequency_cm-1": 87, "symmetry": "E (⊥ c)", "relative_intensity": 0, "raman_active": true, "kinetic_energy": "O 49%, Rb 37%"}, {"frequency_cm-1": 104, "symmetry": "E (⊥ c)", "relative_intensity": 0, "raman_active": true, "kinetic_energy": "O 66%, Rb 23%"}, {"frequency_cm-1": 128, "symmetry": "B2 (∥ c)", "relative_intensity": 0, "raman_active": true, "kinetic_energy": "Rb 53%, O 36%"}, {"frequency_cm-1": 134, "symmetry": "B1", "relative_intensity": null, "raman_active": true, "kinetic_energy": "O 58%, P 26%, Rb 15%", "motion": "turns HO₂ groups"}, {"frequency_cm-1": 186, "symmetry": "E (⊥ c)", "relative_intensity": 0, "raman_active": true, "kinetic_energy": "O 93%", "motion": "turns HO₂ groups"}, {"frequency_cm-1": 209, "symmetry": "A2", "relative_intensity": null, "raman_active": false, "kinetic_energy": "O 98%", "motion": "shifts HO₂ groups"}, {"frequency_cm-1": 315, "symmetry": "A1", "relative_intensity": null, "raman_active": true, "kinetic_energy": "O 100%"}, {"frequency_cm-1": 359, "symmetry": "A2", "relative_intensity": null, "raman_active": false, "kinetic_energy": "O 98%", "motion": "shifts HO₂ groups"}, {"frequency_cm-1": 389, "symmetry": "E (⊥ c)", "relative_intensity": 1, "raman_active": true, "kinetic_energy": "O 73%, P 23%"}, {"frequency_cm-1": 398, "symmetry": "B2 (∥ c)", "relative_intensity": 0, "raman_active": true, "kinetic_energy": "O 97%", "motion": "shifts HO₂ groups"}, {"frequency_cm-1": 478, "symmetry": "B1", "relative_intensity": null, "raman_active": true, "kinetic_energy": "O 85%", "motion": "shifts HO₂ groups"}, {"frequency_cm-1": 539, "symmetry": "A1", "relative_intensity": null, "raman_active": true, "kinetic_energy": "O 98%"}, {"frequency_cm-1": 551, "symmetry": "E (⊥ c)", "relative_intensity": 5, "raman_active": true, "kinetic_energy": "O 75%, P 24%"}, {"frequency_cm-1": 559, "symmetry": "B2 (∥ c)", "relative_intensity": 0, "raman_active": true, "kinetic_energy": "O 87%"}, {"frequency_cm-1": 681, "symmetry": "E (⊥ c)", "relative_intensity": 0, "raman_active": true, "kinetic_energy": "O 85%"}, {"frequency_cm-1": 694, "symmetry": "B1", "relative_intensity": null, "raman_active": true, "kinetic_energy": "O 78%, P 21%", "motion": "stretches O–H symmetrically"}, {"frequency_cm-1": 876, "symmetry": "A2", "relative_intensity": null, "raman_active": false, "kinetic_energy": "O 90%", "motion": "stretches P–O"}, {"frequency_cm-1": 981, "symmetry": "A1", "relative_intensity": null, "raman_active": true, "kinetic_energy": "O 99%", "motion": "stretches P–O"}, {"frequency_cm-1": 1088, "symmetry": "B1", "relative_intensity": null, "raman_active": true, "kinetic_energy": "O 65%, P 35%", "motion": "stretches P–O"}, {"frequency_cm-1": 1098, "symmetry": "E (⊥ c)", "relative_intensity": 3, "raman_active": true, "kinetic_energy": "O 61%, P 36%", "motion": "stretches P–O"}, {"frequency_cm-1": 1178, "symmetry": "E (⊥ c)", "relative_intensity": 12, "raman_active": true, "kinetic_energy": "P 37%, O 34%, H 30%", "motion": "stretches P–O"}, {"frequency_cm-1": 1191, "symmetry": "B2 (∥ c)", "relative_intensity": 0, "raman_active": true, "kinetic_energy": "P 39%, H 34%, O 27%", "motion": "stretches P–O"}, {"frequency_cm-1": 1216, "symmetry": "A2", "relative_intensity": null, "raman_active": false, "kinetic_energy": "H 94%", "motion": "stretches O–H antisymmetrically"}, {"frequency_cm-1": 1302, "symmetry": "B2 (∥ c)", "relative_intensity": 2, "raman_active": true, "kinetic_energy": "H 88%", "motion": "bends HO₂ groups"}, {"frequency_cm-1": 1304, "symmetry": "A2", "relative_intensity": null, "raman_active": false, "kinetic_energy": "H 93%", "motion": "bends HO₂ groups"}, {"frequency_cm-1": 1307, "symmetry": "E (⊥ c)", "relative_intensity": 0, "raman_active": true, "kinetic_energy": "H 94%", "motion": "bends HO₂ groups"}, {"frequency_cm-1": 1349, "symmetry": "A1", "relative_intensity": null, "raman_active": true, "kinetic_energy": "H 97%", "motion": "bends HO₂ groups"}, {"frequency_cm-1": 1359, "symmetry": "B1", "relative_intensity": null, "raman_active": true, "kinetic_energy": "H 97%", "motion": "bends HO₂ groups"}, {"frequency_cm-1": 1370, "symmetry": "E (⊥ c)", "relative_intensity": 0, "raman_active": true, "kinetic_energy": "H 89%", "motion": "bends HO₂ groups"}]}}, "ground_state": {"method": "r²SCAN", "program": "dft", "energy_above_hull_meV_per_atom": 10, "magnetic_order": "none"}, "notes_on_the_results": {"notes": ["The mode at 745i cm⁻¹ would give the strongest line if its frequency were real. No line or strength counts as a value, since the structure is unstable.", "The Born charges, as means over directions and each element's atoms, are 1.24 for Rb, 1.08 for H, 3.22 for P and −1.65 for O. A line's dipole needn't follow from the mean Born charges, since their principal values run from 0.24 to 2.71 for H and from −2.63 to −0.96 for O.", "An imaginary frequency means that in r²SCAN the crystal would distort along that vibration. Moving the atoms along the vibration at 761i cm⁻¹ would lower the space group to Fdd2.", "A proton lies in a short hydrogen bond, which harmonic vibrations describe poorly.", "The remaining notes are on the crystal's structure and ground state.", "The crystal lies 10 meV per atom above another structure of this formula, one from the Materials Project in space group Fdd2."]}, "run_times": {"this_property": ["r²SCAN DFPT Γ-point phonons, permittivity and Born charges with their ground state (16 atoms, 45 k-points, further k-points of its own for the field's response): 33 s on 16 vCPUs (Intel Xeon)."]}}